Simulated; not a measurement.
{"formula": "Ba8AgAu2N", "space_group": "Cmmm", "property": "relaxed structure and formation energy", "method": {"name": "r²SCAN", "program": "dft", "known_error": "On alloys and other crystals with few anions or none in our tests, it missed measured formation enthalpies by 0.05 eV per atom and volumes by 1.5% on average. Its competing phases and elements may have used any of our builds. Put on one zero, their energies agreed within 0.13 meV per atom in nine of ten, but about one magnetic run in fifty ended in another state."}, "notes": ["The values with spin–orbit coupling rest on a further run, with no atom moved. All the others leave it out.", "The hull is built from a list of measured and predicted phases of these elements, in the same method. Most of those were relaxed by a learned potential and then loosely by DFT, which in a few left the potential's cell as it was.", "In our tests the cohesive energies of 22 transition metals missed by 0.4 eV per atom on average, and a compound carries its elements' errors in proportion.", "The states at the Fermi level are averaged over about 0.1 eV.", "A label such as Ba1 counts that element's sites, in the structure's order.", "The formation energy is relative to bcc Ba, fcc Ag, fcc Au and N₂ molecules.", "Our list of phases has no other structure of this formula, so none was compared."], "structure": {"cell": {"a": 10.511, "b": 10.832, "c": 9.398}, "sites": [["Ba", "4i", 0, 0.3075, 0], ["Ba", "4j", 0, 0.2649, 0.5], ["Ba", "8o", 0.1874, 0, 0.2879], ["Ag", "2a", 0, 0, 0], ["Au", "4l", 0, 0.5, 0.2696], ["N", "2d", 0, 0, 0.5]], "relaxed_in": "r²SCAN", "before_relaxation": {"source": "a calculated one from the Alexandria database", "space_group": "P2/m", "cell": {"a": 7.529, "b": 9.497, "c": 7.671, "beta": 91.36}, "sites": [["Ba", "2m", 0.2896, 0, 0.6773], ["Ba", "2n", 0.2544, 0.5, 0.7204], ["Ba", "4o", 0.2008, 0.2873, 0.1743], ["Ag", "1a", 0, 0, 0], ["Au", "2l", 0.5, 0.2677, 0.5], ["N", "1b", 0, 0.5, 0]]}}, "values": {"formation_energy_eV_per_atom": -0.419, "energy_above_hull_meV_per_atom": 59, "cohesive_energy_eV_per_atom": 2.99, "band_gap_eV": 0.0, "states_at_fermi_level_per_eV_per_atom": 0.87, "unenhanced_sommerfeld_coefficient_mJ_per_K2_per_mol_of_atoms": 2.04, "density_g_per_cm3": 5.01, "volume_Å3_per_atom": 44.59, "magnetic_order": "none", "formation_energy_with_spin_orbit_eV_per_atom": -0.416, "band_gap_with_spin_orbit_eV": 0.0, "states_at_fermi_level_with_spin_orbit_per_eV_per_atom": 0.81, "dimensions_of_bonding": 3, "is_polar": false, "nearest_neighbours_Å": {"Ba–N": 2.8, "Ba–Au": 3.28, "Ba–Ag": 3.33}, "neighbours": {"Ba1": "2 Au at 3.28 Å and 1 Ag at 3.33 Å", "Ba2": "1 N at 2.87 Å and 2 Au at 3.34 Å", "Ba3": "1 N at 2.80 Å, 1 Au at 3.29 Å and 1 Ag at 3.35 Å", "Ag": "6 Ba (2 at 3.33 and 4 at 3.35 Å) [octahedron, angles 72 to 108°]", "Au": "6 Ba (2 at 3.28, 2 at 3.29 and 2 at 3.34 Å) [octahedron, angles 79 to 99°]", "N": "6 Ba (4 at 2.80 and 2 at 2.87 Å) [NBa₆ octahedron]"}, "shortest_distances_of_other_pairs_Å": {"Ba–Ba": 3.94}, "lowest_mixture_of_other_formulas": [{"formula": "Ba3Au", "space_group": "P6_322", "share_of_atoms": 0.333, "formation_energy_eV_per_atom": -0.436, "structure_is_from": "our own calculations"}, {"formula": "Ba2Au", "space_group": "Fd-3m", "share_of_atoms": 0.25, "formation_energy_eV_per_atom": -0.562, "structure_is_from": "Alexandria"}, {"formula": "Ba2N", "space_group": "R-3m", "share_of_atoms": 0.25, "formation_energy_eV_per_atom": -0.59, "structure_is_from": "the Materials Project"}, {"formula": "BaAg", "space_group": "Pnma", "share_of_atoms": 0.167, "formation_energy_eV_per_atom": -0.267, "structure_is_from": "the Materials Project"}], "energy_above_that_mixture_meV_per_atom": 59}, "notes_on_the_results": {"notes": ["DFT reaches this structure both by itself and after a learned potential has taken the relaxation's first steps. No distortion of lower symmetry was looked for, except any that an order of spins or orbitals brings, so the crystal may be unstable against one.", "The crystal's relaxation began in space group P2/m with 12 atoms in the primitive cell, and ended within 0.03 Å of the higher symmetry of space group Cmmm.", "No moments survive from a start with parallel spins. The first, coarse run had moments, which died in the relaxation."]}, "run_times": {"relaxation_and_ground_state": ["The learned potential PET-MAD, first guess at the structure, which DFT may not use (12 atoms): 17 s on 4 vCPUs (AMD EPYC).", "r²SCAN single point, 3 runs (12 atoms): from 18 s (72 k-points, light settings) to 64 s (3×3×3 k-mesh, spin-polarised) on 4 vCPUs (AMD EPYC), summing to 2.4 min.", "r²SCAN single point (12 atoms, 72 k-points, spin-polarised, light settings): 31 s on 16 vCPUs (AMD EPYC).", "r²SCAN relaxation, 5 runs (12 atoms): from 35 s (180 k-points, 5 steps) to 2.7 min (72 k-points, spin-polarised, 8 steps) on 16 vCPUs (AMD EPYC), summing to 7.3 min.", "r²SCAN single point with band energies (12 atoms, 96 k-points, bands at 161 k-points): 55 s on 16 vCPUs (AMD EPYC).", "r²SCAN single point with density of states (12 atoms, 32 k-points, 256-point k-mesh for the density of states): 22 s on 16 vCPUs (AMD EPYC).", "r²SCAN+SOC single point with density of states (12 atoms, 32 k-points, 256-point k-mesh for the density of states): 91 s on 16 vCPUs (AMD EPYC).", "Together these used 3.0 vCPU-hours."]}}